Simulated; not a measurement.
{"subject": "A step of wet etching: the Ge–H bond of GeH₃–H, attacked in water by HF₂⁻, with 3 further water molecules", "context": "The molecule can be a dissolved product of etching. The etchant is met in buffered and dilute HF. Clusters and etchants are crossed systematically, so this needn't be a workable etch, and one step's rate isn't a film's etch rate.", "cluster_smiles": "[GeH3:1][H:2]", "etchant_smiles": "[F-:3].F", "numbered_atoms": "1 is the centre, 2 leaves it, and 3 or an atom like it attacks. Protons on N, O, S and halogens are free to move, so the names are of the starting forms.", "total_charge": -1, "method": {"search": "A learned potential (OrbMol-v2), with a correction for the solvent that we fitted to DFT, searched at random for the complexes, intermediates and saddles, with protons passing directly or by way of the other molecules. It kept only paths on which the named etchant breaks the named bond, though a water may bind the centre too, and which leave the cluster's other bonds whole. So an attack by another of the molecules, on another bond or on a capping group may be faster. Most of that search ran on a quicker network that we taught to copy the potential, which then refined the lowest. All structures are closed shells, so no path by way of radicals, or of the solid's own electrons and holes, was searched.", "structures_and_vibrations": "B3LYP-D4 in PySCF, in a C-PCM continuum of water with SMD's radii (but at least 2 Å for metals), then converged the lowest candidates, followed each saddle downhill to both its ends by relaxations in short steps, and gave the vibrations, by differences of its forces. Its basis is def2-SVP on H to F, and def2-TZVP on heavier atoms without the main groups' f functions, with diffuse functions on N, chalcogens and halogens. Every structure, vibration and energy here is from DFT or beyond. ", "energies": "Final energies are single points by PySCF, in the def2-TZVPD basis with density fitting, in SMD's continuum of water at 25 °C, with SMD18's radii for Br and I and at least 2 Å for each metal. Elements past Kr have def2's scalar-relativistic core potentials, and there is no other relativity, no spin–orbit coupling and no counterpoise correction. The second continuum is C-PCM, with 1.2 times the van der Waals radii (1.32 Å for H, and at least 2.4 Å for metals) and no surface tensions. The values in a vacuum are on the same structures. There most ions with two or more negative charges don't bind their last electrons, which only the basis holds in. CCSD(T) is a composite estimate of its basis limit in a vacuum, with ωB97M-V's solvation energy added: Hartree–Fock in quadruple zeta, MP2's correlation extrapolated from triple and quadruple zeta (both by PySCF), and Psi4's DLPNO-CCSD(T) less its local MP2 in triple zeta, with its normal cut-offs, but for a tight one on pairs and looser ones on triples. The bases are jun-cc-pV(n+d)Z for H, B to F and Al to Cl, cc-pwCVnZ for the d block, and aug-cc-pwCVnZ less its highest diffuse shell for the heavier p block, with core potentials from Cu on. The d block's outer cores and the heavier p block's d shells are correlated, and other cores are frozen. On 14 small reactions of ours, the local approximation was 0.014 eV (0.6% of their mean size) from canonical CCSD(T) on average, and at most 0.04 eV (3%), and bound every complex a little too weakly.", "charges_and_bond_orders": "Charges, Wiberg's bond orders (both in intrinsic atomic orbitals) and frontier levels are ωB97M-V's in SMD. Atoms are numbered by their lines in that point's own structure, and angles are in degrees.", "free_energies": "A free energy adds to each method's energy the zero-point and thermal terms of a rigid rotor and harmonic oscillator, with Grimme's free-rotor entropy for soft modes, at 1 mol/L. Each state is the lowest arrangement that was found for it, with no symmetry number or entropy of conformers, so values are for one bond. Changes of conformer and of hydrogen bonds, the moves of protons away from an intermediate's centre or within the reactants' and products' complexes, and a metal's uptake of water are all taken to be fast.", "barriers_and_rates": "The barrier is the largest rise in free energy along the path, from the separate reactants, their complex, or any intermediate that is reached before that rise's top. B3LYP-D4, with estimated thermal terms, judges which minima off the path are so reached. But where such a minimum seemed deep enough to raise the barrier, and its way in lay within about 30 kJ/mol of that top, ωB97M-V at 25 °C settles it for all methods. Every method's barrier is along the path that is lowest by ωB97M-V, which needn't be its own lowest. Rates are Eyring's, with no tunnelling or recrossing. The continuum is that of pure water at 25 °C at every temperature, which is a rough stand-in for a hot or concentrated bath, and its own entropy is counted in the energy. Bringing molecules together costs a gas's entropy here, so a barrier from the separate reactants probably grows too fast with temperature, by roughly 15 kJ/mol in 100 K, and these rates give no reliable activation energy."}, "known_errors": "These calculations missed their check against measurements, in every method. On 31 measured rates of molecules in water, ωB97M-V's barriers are 13 kJ/mol (17%) off on average, which is over a hundredfold in rate. It orders 49 of 53 clearly different pairs of molecules' rates rightly, but its differences are about as far off as the measured ones are large. Against 19 etch rates of Si, Ge and their compounds, each taken as one site's barrier, it's 27 kJ/mol (30%) off, and orders only 16 of 21 clear pairs rightly, so it doesn't predict selectivities. Its 22 activation energies are 30 kJ/mol (51%) too low on average. No molecule tested an oxidation, fluoride's attack on Si, or any bond of Si or Ge but Si–O, and nothing tested HfO₂, ZrO₂, a low-k film or any III–V compound but AlN. For bonds of Ge, ωB97M-V rightly makes SiGe slower than Si in TMAH, but with a barrier 40 kJ/mol (46%) too high. That of Ge in H₂O₂ is 57 (83%) too high, which wrongly makes it slower than Si there, though it really etches far faster. In our own tests, three new searches in place of the one, with an earlier and less thorough way of following them up, moved 102 barriers by 4 kJ/mol (6%) on average, 13 of them by over 10, and by at most 26. Converging and vibrating the structures again in a triple-zeta basis on every atom moved 21 smaller cases' barriers by 1.2 kJ/mol (1.4%) on average, and by at most 4. The forces leave out the grid's response. Adding it, on a finer grid, moved 34 structures' free energies by 0.3 kJ/mol on average (0.4% of a typical barrier), and by at most 3.", "separate_reactants": {"about": "The zero of every level is the cluster alone at 1 mol/L, and the etchant together with its waters at 1 mol/L, each in the continuum. The etchant's waters are arranged as in a further search, for forms with fewer hydrogen bonds, whose softer vibrations lower the free energy. ", "cluster": {"centre": "Ge1", "centre's_charge": 0.4, "centre's_neighbours": [{"atoms": "Ge1–H2", "group": "H, which leaves", "length_ang": 1.539, "bond_order": 0.97, "charge": -0.1}, {"atoms": "Ge1–H3", "group": "H", "length_ang": 1.539, "bond_order": 0.97, "charge": -0.1, "angle_from_the_leaving_atom": 110}, {"atoms": "Ge1–H4", "group": "H", "length_ang": 1.539, "bond_order": 0.97, "charge": -0.1, "angle_from_the_leaving_atom": 109}, {"atoms": "Ge1–H5", "group": "H", "length_ang": 1.539, "bond_order": 0.97, "charge": -0.1, "angle_from_the_leaving_atom": 109}], "highest_filled_eV": -11.562, "lowest_empty_eV": 1.465}, "etchant_with_its_waters": {"molecules": "HF₂⁻ + 3 H₂O", "highest_filled_eV": -11.33, "imaginary_modes_counted_as_real_per_cm": ["52i"]}}, "mechanism": "direct: no adduct of the new group was found to lie on the path", "lowest_path_found": [{"point": "the reactants' complex", "molecules": "HF₂⁻ + GeH₄ + 3 H₂O", "free_energy_at_25_C_kJ_per_mol": {"ωB97M-V": 36.6, "PBE0-D3(BJ)": 32.7, "r²SCAN-D4": 32.7, "LC-ωPBE-D3(BJ)": 37.0, "CCSD(T)": 40.5, "ωB97M-V in C-PCM": 38.2}, "energy_without_thermal_terms_by_ωB97M-V_kJ_per_mol": -15.5, "centre": "Ge1", "centre's_charge": 0.39, "centre's_neighbours": [{"atoms": "Ge1–H2", "group": "H, which leaves", "length_ang": 1.536, "bond_order": 0.97, "charge": -0.1}, {"atoms": "Ge1–H8", "group": "H", "length_ang": 1.539, "bond_order": 0.97, "charge": -0.1, "angle_from_the_leaving_atom": 110}, {"atoms": "Ge1–H9", "group": "H", "length_ang": 1.54, "bond_order": 0.97, "charge": -0.1, "angle_from_the_leaving_atom": 110}, {"atoms": "Ge1–H10", "group": "H", "length_ang": 1.54, "bond_order": 0.97, "charge": -0.09, "angle_from_the_leaving_atom": 110}], "imaginary_modes_counted_as_real_per_cm": ["24i"]}, {"point": "saddle 1", "what": "Between the two ends of its descents, Ge1–F3 forms, Ge1–H2 breaks and H11 moves from F4 to H2.", "unstable_mode_per_cm": "577i", "that_mode_mostly_changes": ["F4–H11", "H2–H11", "Ge1–H2"], "free_energy_at_25_C_kJ_per_mol": {"ωB97M-V": 138.1, "PBE0-D3(BJ)": 131.3, "r²SCAN-D4": 121.6, "LC-ωPBE-D3(BJ)": 144.0, "CCSD(T)": 157.5, "ωB97M-V in C-PCM": 136.8}, "energy_without_thermal_terms_by_ωB97M-V_kJ_per_mol": 85.0, "centre": "Ge1", "centre's_charge": 0.69, "centre's_neighbours": [{"atoms": "Ge1–H2", "group": "H₂, which leaves", "length_ang": 1.887, "bond_order": 0.38, "charge": -0.25}, {"atoms": "Ge1–F3", "group": "F", "length_ang": 1.967, "bond_order": 0.37, "charge": -0.67, "hydrogen_bonds_accepted": 1, "angle_from_the_leaving_atom": 177}, {"atoms": "Ge1–H8", "group": "H", "length_ang": 1.53, "bond_order": 0.94, "charge": -0.1, "angle_from_the_leaving_atom": 89}, {"atoms": "Ge1–H9", "group": "H", "length_ang": 1.532, "bond_order": 0.94, "charge": -0.1, "angle_from_the_leaving_atom": 85}, {"atoms": "Ge1–H10", "group": "H", "length_ang": 1.529, "bond_order": 0.94, "charge": -0.1, "angle_from_the_leaving_atom": 89}], "other_changing_bonds": [{"atoms": "H2–H11", "length_ang": 0.992, "bond_order": 0.43}, {"atoms": "F4–H11", "length_ang": 1.174, "bond_order": 0.37}]}, {"point": "the products' complex", "molecules": "GeH₃F₂⁻ + H₂ + 3 H₂O", "free_energy_at_25_C_kJ_per_mol": {"ωB97M-V": 20.2, "PBE0-D3(BJ)": 33.1, "r²SCAN-D4": 18.6, "LC-ωPBE-D3(BJ)": 30.8, "CCSD(T)": 35.4, "ωB97M-V in C-PCM": 15.7}, "energy_without_thermal_terms_by_ωB97M-V_kJ_per_mol": -22.3, "centre": "Ge1", "centre's_charge": 0.87, "centre's_neighbours": [{"atoms": "Ge1–H2", "group": "H₂, which leaves", "length_ang": 3.804, "bond_order": 0, "charge": -0.0}, {"atoms": "Ge1–F3", "group": "F", "length_ang": 1.996, "bond_order": 0.36, "charge": -0.68, "hydrogen_bonds_accepted": 1}, {"atoms": "Ge1–F4", "group": "F", "length_ang": 1.997, "bond_order": 0.36, "charge": -0.68, "hydrogen_bonds_accepted": 1}, {"atoms": "Ge1–H8", "group": "H", "length_ang": 1.531, "bond_order": 0.93, "charge": -0.13}, {"atoms": "Ge1–H9", "group": "H", "length_ang": 1.532, "bond_order": 0.94, "charge": -0.12}, {"atoms": "Ge1–H10", "group": "H", "length_ang": 1.531, "bond_order": 0.93, "charge": -0.13}]}], "barrier": {"at_25_C_kJ_per_mol": {"ωB97M-V": 138.1, "PBE0-D3(BJ)": 131.3, "r²SCAN-D4": 121.6, "LC-ωPBE-D3(BJ)": 144.0, "CCSD(T)": 157.5, "ωB97M-V in C-PCM": 136.8}, "range_over_the_methods_kJ_per_mol": 35.9, "that_range_as_percent_of_ωB97M-V's_barrier": 26, "by_ωB97M-V_it_runs": "from the separate reactants to saddle 1", "its_parts_by_ωB97M-V_kJ_per_mol": {"energy_in_a_vacuum": 61.5, "the_continuum": 23.5, "zero_point_energy": 3.7, "thermal_enthalpy": -4.5, "minus_T_times_entropy": 53.8}, "the_same_rise_by_the_structures'_B3LYP-D4_kJ_per_mol": 140.3}, "rates": [{"celsius": 25, "barrier_by_ωB97M-V_kJ_per_mol": 138.1, "log10_of_the_rate_per_second_with_1_mol_per_L_of_etchant": {"ωB97M-V": -11.4, "PBE0-D3(BJ)": -10.2, "r²SCAN-D4": -8.5, "LC-ωPBE-D3(BJ)": -12.4, "CCSD(T)": -14.8, "ωB97M-V in C-PCM": -11.2}, "log10_of_the_dilute_rate_constant_from_the_separate_reactants_by_ωB97M-V_L_per_mol_s": -11.4}, {"celsius": 80, "barrier_by_ωB97M-V_kJ_per_mol": 147.5, "log10_of_the_rate_per_second_with_1_mol_per_L_of_etchant": {"ωB97M-V": -8.9, "PBE0-D3(BJ)": -8.0, "r²SCAN-D4": -6.5, "LC-ωPBE-D3(BJ)": -9.8, "CCSD(T)": -11.8, "ωB97M-V in C-PCM": -8.8}}], "net_reaction": {"about": "That bond's reaction with the neutral reagent, between separate molecules in the continuum with no explicit water, each at 1 mol/L but for water, which is pure. Against eight measured equilibria, ωB97M-V's net reactions are 28 kJ/mol (109%) too favourable for the four in which HF replaces a borate's OH, and 6 (47%) off on average for the rest. Against the NBS tables (Wagman et al., J. Phys. Chem. Ref. Data 11, Suppl. 2, 1982), ωB97M-V in SMD hydrates a lone HF 14 kJ/mol (43%) too weakly, and a water 4 kJ/mol (16%) too strongly, which by itself makes the side with HF too high.", "smiles": "F + [GeH4] >> [F][GeH3] + [H][H]", "free_energy_at_25_C_kJ_per_mol": {"ωB97M-V": -30.3, "PBE0-D3(BJ)": -22.2, "r²SCAN-D4": -33.8, "LC-ωPBE-D3(BJ)": -26.1, "CCSD(T)": -23.2, "ωB97M-V in C-PCM": -28.6}, "energy_without_thermal_terms_by_ωB97M-V_kJ_per_mol": -26.2}, "starts_in_the_search": 10971, "series": ["Ge–H, with H or SiH₃ on the centre, in which what changes is the number of SiH₃ groups on the centre", "Ge–H, with H or GeH₃ on the centre, in which what changes is the number of GeH₃ groups on the centre", "GeH₃–H with each etchant"], "structures_ang": {"the separate cluster": ["Ge 0.000 0.000 -0.001", "H 1.130 0.026 -1.045", "H -1.244 -0.674 -0.605", "H -0.348 1.440 0.415", "H 0.462 -0.792 1.236"], "the reactants' complex": ["Ge -0.049 -1.538 1.865", "H -0.983 -0.457 1.300", "F 0.014 2.713 0.334", "F -2.062 2.053 -0.354", "O 1.930 0.968 -0.161", "O -1.845 -0.030 -2.112", "O 0.805 -0.922 -1.806", "H 0.221 -2.604 0.788", "H 1.283 -0.897 2.293", "H -0.709 -2.205 3.086", "H -1.050 2.378 -0.014", "H 1.216 1.623 0.050", "H 2.116 0.528 0.683", "H -1.930 0.713 -1.476", "H -0.919 -0.343 -2.005", "H 0.741 -1.727 -1.269", "H 1.222 -0.256 -1.202"], "saddle 1": ["Ge -1.643 0.266 -0.684", "H -2.071 -1.534 -0.312", "F -1.281 2.155 -1.097", "F -0.505 -2.860 0.379", "O 1.872 -1.656 0.291", "O 1.272 2.740 -0.405", "O 1.546 0.752 1.572", "H -1.462 0.493 0.818", "H -3.043 0.340 -1.303", "H -0.460 -0.207 -1.529", "H -1.339 -2.124 0.004", "H 0.997 -2.118 0.299", "H 2.058 -1.494 -0.646", "H 1.422 2.055 0.284", "H 0.345 2.579 -0.692", "H 0.638 0.730 1.912", "H 1.655 -0.116 1.109"], "the products' complex": ["Ge -1.708 0.046 0.831", "H 1.239 1.767 -0.850", "F -2.545 -0.230 -0.960", "F -0.783 0.307 2.581", "O 1.633 -1.500 -0.585", "O 1.744 -0.097 1.878", "O -0.394 -0.755 -2.428", "H -0.808 1.124 0.222", "H -3.056 0.443 1.442", "H -1.280 -1.424 0.841", "H 1.597 -0.963 0.236", "H 1.868 2.058 -1.165", "H 0.905 -1.175 -1.158", "H 0.826 0.090 2.198", "H 2.132 0.776 1.719", "H -1.231 -0.543 -1.944", "H -0.139 0.077 -2.855"]}, "run_times": ["search by a learned potential (OrbMol-v2) plus a model of solvation, 2 runs (12 to 17 atoms): 333 to 1,215 s each on 16 vCPUs (AMD EPYC).", "convergence of saddles, with the descents to their ends, by B3LYP-D4 in C-PCM water, in PySCF, 3 runs (17 atoms): 719 to 1,133 s each on 4 vCPUs (AMD EPYC).", "relaxation of the lowest candidates by B3LYP-D4 in C-PCM water, in PySCF, 7 runs (2 to 17 atoms): 12 to 474 s each on 4 vCPUs (AMD EPYC).", "vibrations by B3LYP-D4 in C-PCM water, in PySCF, 3 runs (17 atoms): 214 to 242 s each on 16 vCPUs (AMD EPYC, Intel Xeon).", "search by a learned potential (OrbMol-v2) plus a model of solvation, 4 runs (2 to 5 atoms): 11 to 15 s each on 4 vCPUs (AMD EPYC).", "vibrations by B3LYP-D4 in C-PCM water, in PySCF, 5 runs (2 to 12 atoms): 4 to 189 s each on 4 vCPUs (AMD EPYC).", "def2-TZVPD single points in PySCF, in four functionals in SMD water, and in ωB97M-V also in C-PCM and a vacuum, 8 runs (2 to 17 atoms): 5 to 230 s each on 4 vCPUs (AMD EPYC, Intel Xeon)."]}